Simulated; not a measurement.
{"formula": "SrNb2S4", "space_group": "Pbcm", "property": "relaxed structure and formation energy", "method": {"name": "r²SCAN", "program": "dft", "known_error": "On compounds other than oxides and halides in our tests, it missed measured formation enthalpies by 0.06 eV per atom and volumes by 1.6% on average. Its competing phases and elements may have used any of our builds. Put on one zero, their energies agreed within 0.13 meV per atom in nine of ten, but about one magnetic run in fifty ended in another state."}, "notes": ["A learned potential took the relaxation's first steps, and DFT finished it. No distortion of lower symmetry was looked for, except any that an order of spins or orbitals brings, so the crystal may be unstable against one.", "The hull is built from a list of measured and predicted phases of these elements, in the same method. Most of those were relaxed by a learned potential and then loosely by DFT, which in a few left the potential's cell as it was.", "In our tests the cohesive energies of 22 transition metals missed by 0.4 eV per atom on average, and a compound carries its elements' errors in proportion.", "A label such as Nb1 counts that element's sites, in the structure's order.", "The formation energy is relative to fcc Sr (ferromagnetic in r²SCAN, unlike the real metal; the moments lower that metal by about 8 meV per Sr atom), bcc Nb and orthorhombic S₈.", "Our list of phases has no other structure of this formula, so none was compared."], "structure": {"cell": {"a": 5.887, "b": 14.852, "c": 6.786}, "sites": [["Sr", "4d", 0.1886, 0.0027, 0.25], ["Nb", "4c", 0.3355, 0.25, 0], ["Nb", "4d", 0.1684, 0.7504, 0.25], ["S", "4d", 0.4924, 0.6459, 0.25], ["S", "4d", 0.5051, 0.8548, 0.25], ["S", "8e", -0.0004, 0.1451, 0.5006]], "relaxed_in": "r²SCAN", "before_relaxation": {"source": "a guess, made by putting other elements into another crystal's structure, and relaxing or resizing it with learned potentials", "space_group": "Pbcm", "cell": {"a": 5.913, "b": 14.824, "c": 6.818}, "sites": [["Sr", "4d", 0.1881, 0.0029, 0.25], ["Nb", "4c", 0.3412, 0.25, 0], ["Nb", "4d", 0.1618, 0.7496, 0.25], ["S", "4d", 0.4863, 0.6455, 0.25], ["S", "4d", 0.4991, 0.8538, 0.25], ["S", "8e", 0.0052, 0.1449, 0.5026]]}}, "values": {"formation_energy_eV_per_atom": -1.686, "energy_above_hull_meV_per_atom": 0, "cohesive_energy_eV_per_atom": 5.47, "band_gap_eV": 0.79, "gap_is_direct": false, "least_direct_gap_eV": 1.16, "density_g_per_cm3": 4.5, "volume_Å3_per_atom": 21.19, "magnetic_order": "none", "dimensions_of_bonding": 3, "is_polar": false, "nearest_neighbours_Å": {"Nb–S": 2.46, "Sr–S": 2.84}, "neighbours": {"Sr": "6 S at 2.84 to 2.99 Å [distorted SrS₆ trigonal prism]", "Nb1": "6 S (2 at 2.49, 2 at 2.51 and 2 at 2.52 Å) and 6 Nb (2 at 3.38, 2 at 3.39 and 2 at 3.42 Å) [NbS₆ trigonal prism]", "Nb2": "6 S at 2.46 to 2.52 Å and 6 Nb (2 at 3.38, 2 at 3.39 and 2 at 3.42 Å) [NbS₆ trigonal prism]", "S1": "3 Nb (1 at 2.46 and 2 at 2.51 Å) and 1 Sr at 2.84 Å", "S2": "3 Nb (2 at 2.49 and 1 at 2.52 Å) and 1 Sr at 2.88 Å", "S3": "3 Nb (1 at 2.50, 1 at 2.51 and 1 at 2.52 Å) and 2 Sr at 2.93 and 2.99 Å"}, "shortest_distances_of_other_pairs_Å": {"Sr–Nb": 3.75}, "lowest_mixture_of_other_formulas": [{"formula": "SrNb3S6", "space_group": "P6_3/mcm", "share_of_atoms": 0.476, "formation_energy_eV_per_atom": -1.598, "structure_is_by_analogy": true}, {"formula": "Nb3S4", "space_group": "P6_3/m", "share_of_atoms": 0.333, "formation_energy_eV_per_atom": -1.303, "structure_is_from": "the Materials Project"}, {"formula": "SrS", "space_group": "Fm-3m", "share_of_atoms": 0.191, "formation_energy_eV_per_atom": -2.464, "structure_is_from": "the Materials Project"}], "energy_above_that_mixture_meV_per_atom": -21}, "notes_on_the_results": {"notes": ["Through its 6 S, Sr shares a face with 1 Nb, edges with 2 Sr and 3 Nb, and corners with 9 Nb. Through its 6 S, Nb1 shares edges with 2 Sr and 6 Nb, and corners with 4 Sr. Through its 6 S, Nb2 shares a face with 1 Sr, edges with 1 Sr and 6 Nb, and corners with 5 Sr.", "The relaxed crystal is itself among the listed phases, one built by analogy with a form of SrNb₂O₄.", "No moments survive from a start with parallel spins.", "The band gap is indirect, from Γ to the zone-boundary point k = (0, 0, 0.5). The least direct gap lies at Γ. Here k is in the reciprocal axes of the conventional cell.", "At its size, the gap in r²SCAN is typically 20 to 40% too narrow, by our tests, and can be under half the real one."]}, "run_times": {"relaxation_and_ground_state": ["The learned potential PET-MAD, first guess at the structure, which DFT may not use (28 atoms): 12 s on 4 vCPUs (AMD EPYC).", "r²SCAN single point (28 atoms, 18 k-points, spin-polarised): 30 s on 4 vCPUs (AMD EPYC).", "r²SCAN single point, 2 runs (28 atoms): 13 s (72 k-points) and 35 s (96 k-points) on 16 vCPUs (AMD EPYC).", "r²SCAN relaxation (28 atoms, 40 k-points, 5 steps): 17 s on 16 vCPUs (AMD EPYC).", "r²SCAN single point with band energies, 3 runs (28 atoms, 48 k-points): from 12 s (bands at 6 k-points) to 29 s (bands at 67 k-points) on 16 vCPUs (AMD EPYC), summing to 58 s.", "Together these used 36 vCPU-minutes."]}}